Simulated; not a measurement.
{"formula": "Rb2Sn(IO3)6", "space_group": "R-3", "property": "Bader charges", "method": {"name": "r²SCAN, with Bader's analysis of the density", "program": "our DFT code", "known_error": "In our tests on over 100 crystals, our DFT code's and VASP's mean charges of an element differed by 0.01 e in the median, and by about 0.3 e at most, in perchlorates, where our DFT code's match a calculation with all the electrons."}, "notes": ["Sites are numbered by element in the order of the structure's list, and are given only where an element's atoms differ by 0.05 e or more.", "A Bader charge is not an oxidation state: in a salt it's usually smaller, and in an alloy it also counts how the atoms share the space.", "Our own script averages the atoms' charges, and gives any maximum of the density on a bond between two like atoms of a non-metal or metalloid to those atoms.", "The values leave out spin–orbit coupling.", "The remaining notes are on the crystal's structure and ground state.", "The gap in r²SCAN is typically 20 to 30% too narrow, by our tests."], "values": {"mean_charges_e": {"Rb": 0.9, "Sn": 2.66, "I": 2.71, "O": -1.15}, "charges_of_unlike_sites_e": {"O1": -1.14, "O2": -1.2, "O3": -1.11}, "mean_basin_volumes_Å3": {"Rb": 24.9, "Sn": 9.8, "I": 16.8, "O": 15.7}}, "structure": {"cell": {"a": 11.523, "c": 11.563}, "sites": [["Rb", "6c", 0, 0, 0.334], ["Sn", "3a", 0, 0, 0], ["I", "18f", 0.0177, 0.4033, 0.7786], ["O", "18f", 0.043, 0.5733, 0.3588], ["O", "18f", 0.0637, 0.1589, 0.1116], ["O", "18f", 0.0669, 0.5433, 0.1223]], "relaxed_in": "r²SCAN", "starting_structure": "a calculated one from the Materials Cloud three-dimensional crystals database, as copied in the data set Massive Atomic Diversity"}, "ground_state": {"method": "r²SCAN", "program": "our DFT code", "energy_above_hull_meV_per_atom": 0, "magnetic_order": "none"}, "run_times": {"this_property": ["Our DFT code, r²SCAN single point with Bader charges (27 atoms, 100 k-points): 24 s on 16 vCPUs (AMD EPYC)."]}}